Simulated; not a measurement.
{"formula": "La2Ti3VO10", "space_group": "C222", "property": "band gap", "method": {"name": "HSE06, without phonons or spin–orbit coupling", "program": "dft", "known_error": "In our tests HSE06 left no gap in two magnets that are measured to have one of about 1 eV or more."}, "notes": ["The calculation keeps the crystal's symmetry, so it could miss a gap that needs orbitals or charges to order, or atoms to pair.", "The remaining notes are on the crystal's structure and ground state.", "r²SCAN+U can choose the wrong magnetic order, or give one to a crystal that really has none.", "With a U, an order of the d orbitals can distort a crystal far more than it really does."], "caution": "Some of these results are doubtful; see the notes after them.", "values": {"band_gap_eV": 0.0, "sizes_of_the_largest_moments_within_atomic_spheres_μB": {"V": 1.96, "Ti": 0.16}}, "structure": {"cell": {"a": 5.569, "b": 24.585, "c": 5.551}, "sites": [["La", "8l", 0.2499, 0.1646, 0.7521], ["Ti", "4k", 0.25, 0.25, 0.2479], ["Ti", "8l", 0.243, 0.0858, 0.2506], ["V", "2a", 0, 0, 0], ["V", "2c", 0.5, 0, 0.5], ["O", "4g", 0, 0.0871, 0], ["O", "4g", 0, 0.2595, 0], ["O", "4g", 0, 0.3931, 0], ["O", "4h", 0, 0.099, 0.5], ["O", "4h", 0, 0.2624, 0.5], ["O", "4h", 0, 0.406, 0.5], ["O", "8l", 0.1965, 0.1726, 0.2391], ["O", "8l", 0.2431, 0.488, 0.2533]], "relaxed_in": "r²SCAN+U (U = 1.4 eV on Ti and 1 eV on V)", "starting_structure": "a calculated one from the Alexandria database"}, "ground_state": {"method": "r²SCAN+U", "program": "dft", "energy_above_hull_meV_per_atom": 68, "band_gap_eV": 0.0, "magnetic_order": "ferromagnetic", "kind_of_order_is_decided_in_this_method": false}, "notes_on_the_results": {"notes": ["Neither spin has a gap at the Fermi level in HSE06.", "HSE06's run for the gap ends with other moments than the ground state's: the net moment per formula unit goes from 3.00 to 2.46 μB.", "The remaining notes are on the crystal's structure and ground state.", "The crystal's relaxation began in space group I-4m2 with 16 atoms in the primitive cell, and didn't keep that symmetry.", "The magnetic order is undecided, since an order that lay near or below parallel spins in rougher runs has no final run on this structure.", "The crystal comes out as a metal with its U, which suits insulators: a U favours moments, and an order of charges or orbitals that would open a gap can be missed."]}, "run_times": {"this_property": ["HSE06 single point with band energies, 2 runs (32 atoms, 60 k-points, bands at 6 k-points, spin-polarised): 3.0 to 3.6 min each on 32 vCPUs (AMD EPYC).", "PBEsol+U single point, 2 runs (32 atoms, 9 k-points, spin-polarised): 20 to 29 s each on 4 vCPUs (AMD EPYC).", "PBEsol+U search for the lowest filling of the orbitals (32 atoms, 9 k-points, spin-polarised, light settings): 5.8 min on 4 vCPUs (AMD EPYC).", "Together these used 3.9 vCPU-hours."]}}